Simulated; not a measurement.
{"formula": "EuPdIn4", "space_group": "Cmcm", "property": "orbital make-up of the electronic states", "method": {"name": "r²SCAN, with Löwdin's projections of the states", "program": "our DFT code", "known_error": "In our tests on 61 crystals, our DFT code and VASP agreed within 0.05 eV on a centre and 1 point on a share nine times in ten, but another choice of orbitals often changes a share by 10 to 60% of itself, and typically moves a centre by 0.1 eV, or by 0.3 for an early metal's d and 0.7 for a metal's p."}, "notes": ["Our DFT code projects the states on free atoms' orbitals, made orthogonal by Löwdin's method, and our own script averages over energy, so counts and shares are approximate.", "A shell's centre is the mean energy of the middle 80% of its filled states, over all its element's atoms, and its marks are the means around their 10% and 90% points. Its count includes its share of the bonds, so a formally empty shell has one too.", "Energies are from the Fermi level, and states are counted down to −12 eV, or −17 for Eu 5d, In 5s and In 5p. A shell may have gaps between its marks, so its centre is a mean and needn't be a level. Weight in a distant band can pull a mark far out, and the centre too.", "Densities of states are of both spins, and are converged to about 5%, except beside narrow peaks and in dips. Those at the Fermi level are averaged over about 0.1 eV, so beside a steep edge they take in its tail.", "The rest of the states lies in shells that aren't named, such as most elements' outer s, or in no orbital, as between the atoms. Most metals' empty p shells aren't projected on, so their neighbours' counts and shares take in part of that weight.", "The d shell of Eu is wide enough to take in part of the neighbours' states, so its weight in the filled states and at the Fermi level can be too high.", "These states are calculated without spin–orbit coupling, which would split Eu 4f and In 5p.", "The remaining notes are on the crystal's structure and ground state.", "r²SCAN puts Eu's filled 4f levels too high, which narrows the gap of a compound of divalent Eu or closes it, and its volume can be 5% too small.", "r²SCAN can choose the wrong magnetic order in a metal."], "structure": {"cell": {"a": 4.562, "b": 17.089, "c": 7.363}, "sites": [["Eu", "4c", 0, 0.3777, 0.25], ["Pd", "4c", 0, 0.7235, 0.25], ["In", "4a", 0, 0, 0], ["In", "4c", 0, 0.5679, 0.25], ["In", "8f", 0, 0.1839, 0.0478]], "relaxed_in": "r²SCAN", "starting_structure": "a calculated one from the Materials Project"}, "values": {"filled_shells": {"Eu 5d": {"electrons_per_atom": 1.8, "centre_eV": -2.64, "lower_mark_eV": -6.7, "upper_mark_eV": -0.4}, "Eu 4f": {"electrons_per_atom": 6.8, "centre_eV": -0.43, "lower_mark_eV": -0.6, "upper_mark_eV": -0.3}, "Pd 4d": {"electrons_per_atom": 9.3, "centre_eV": -3.42, "lower_mark_eV": -4.6, "upper_mark_eV": -2.2}, "In 5s": {"electrons_per_atom": 1.1, "centre_eV": -5.53, "lower_mark_eV": -8.4, "upper_mark_eV": -1.8}, "In 5p": {"electrons_per_atom": 1.9, "centre_eV": -2.96, "lower_mark_eV": -7.1, "upper_mark_eV": -0.6}}, "states_at_the_fermi_level_per_eV_per_atom": 0.4, "mean_states_per_eV_per_atom_in_ranges_from_the_fermi_level": {"−1.5 to 0 eV": 1.22, "−0.3 to 0 eV": 0.55, "0 to 0.3 eV": 0.35, "0 to 1.5 eV": 0.36}, "shares_at_the_fermi_level_percent": {"In 5p": 44, "Eu 4f": 20, "Eu 5d": 15, "In 5s": 11, "Pd 4d": 6, "the rest": 3}, "states_at_the_fermi_level_per_eV_per_atom_of_its_element": {"Eu 5d": 0.37, "Eu 4f": 0.49, "Pd 4d": 0.15, "In 5s": 0.065, "In 5p": 0.26}}, "ground_state": {"method": "r²SCAN", "program": "our DFT code", "energy_above_hull_meV_per_atom": 0, "magnetic_order": "antiferromagnetic"}, "notes_on_the_results": {"notes": ["Within 1.5 eV of the Fermi level the density of states, per eV and atom and averaged over about 0.1 eV, is highest (4.74) at −0.45 eV. It stays above half of that from −0.58 to −0.33 eV. Within 1.5 eV of the Fermi level it is lowest (0.29) at +0.50 eV."]}, "run_times": {"this_property": ["Our DFT code, r²SCAN single point with density of states (24 atoms, 100 k-points, 648-point k-mesh for the density of states, spin-polarised): 6.7 min on 16 vCPUs (AMD EPYC)."]}}